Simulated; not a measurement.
{"formula": "CuScAs2O7", "space_group": "C2", "property": "surface energy and band edges", "of": {"face": "(2 0 -1)", "terminations": ["O, with O at 0.58 Å and 2 O at 1.40 Å beneath it as cut", "O, with 2 O at 0.81 Å beneath it as cut"]}, "method": {"name": "r²SCAN on a slab", "program": "dft"}, "notes": ["The cut breaks 4.5 Sc–O (2.14 Å) and 2.2 As–O (1.75 Å) bonds per nm², for the two new faces together.", "The slab's two sides differ, so its energy and stress are their means, and any pair of numbers is in the order of the terminations.", "The slab is bare and stoichiometric. A learned potential (PET-OMat) chose its cut.", "The remaining notes are on the crystal's structure and ground state.", "r²SCAN binds monovalent Cu in oxides too weakly against divalent Cu and the metal, by about 0.1 eV for each Cu atom in our test against measurement. So it makes Cu₂O unstable against CuO and Cu, though the real one is stable.", "r²SCAN puts Cu's and Ag's filled d levels too high, so such a compound's gap is typically 0.8 to 1.5 eV too narrow, and can close."], "caution": "Some of these results are doubtful; see the notes after them.", "values": {"mean_surface_energy_J_per_m2": null, "ionisation_energy_eV": null, "electron_affinity_eV": null}, "structure": {"cell": {"a": 6.86, "b": 8.476, "c": 4.922, "beta": 103.93}, "sites": [["Cu", "2a", 0, 0, 0], ["Sc", "2a", 0, 0.6251, 0], ["As", "4c", 0.2104, 0.2865, 0.4104], ["O", "2b", 0, 0.2044, 0.5], ["O", "4c", 0.1155, 0.8075, 0.2853], ["O", "4c", 0.1559, 0.4624, 0.2656], ["O", "4c", 0.246, 0.1485, 0.1795]], "relaxed_in": "r²SCAN", "starting_structure": "a calculated one from the Open Quantum Materials Database", "slab": {"atoms": 66, "thickness_A": 18.6, "surface_cell": {"a": 6.77, "b": 6.77, "gamma": 77.5}}}, "ground_state": {"method": "r²SCAN", "program": "dft", "energy_above_hull_meV_per_atom": 60, "magnetic_order": "none"}, "notes_on_the_results": {"notes": ["As cut, the slab has an electric field inside, from a polar cut or from charge that passes between its sides, and it wasn't relaxed. Another termination of this face needn't have one. Such a field tilts a slab's levels, and makes its energy depend on its thickness. So its figures are unreliable, and none is given as a value."], "on_the_method": {"known_error": "None applies, since it gives no value."}}, "run_times": {"this_property": ["The learned potential PET-OMat, first guess at the structure, which DFT may not use (11 atoms): 9 s on 4 vCPUs (AMD EPYC).", "The learned potential PET-OMat, screening and relaxations of candidate slabs, 3 runs (at most 128 atoms): from 3.2 min (1 face) to 11 min (14 faces) on 16 vCPUs, summing to 18 min.", "r²SCAN relaxation in a fixed cell (66 atoms, 12 k-points, cell with vacuum, 7 steps): 6 s on one H100 GPU.", "r²SCAN relaxation in a fixed cell, 8 runs (cell with vacuum): from 79 s (88 atoms, 8 k-points, 9 steps) to 35 min (176 atoms, 15 k-points, 13 steps) on 16 vCPUs, summing to 68 min.", "r²SCAN single point (66 atoms, 56 k-points, cell with vacuum): 6 s on one H100 GPU.", "r²SCAN single point, 4 runs: from 41 s (11 atoms, 275 k-points) to 7.1 min (22 atoms, 784 k-points) on 4 vCPUs (Intel Xeon), summing to 13 min.", "r²SCAN single point, 12 runs: from 14 s (66 atoms, 9 k-points, cell with vacuum) to 8.6 min (110 atoms, 56 k-points, cell with vacuum) on 16 vCPUs, summing to 55 min.", "r²SCAN single point with band energies, 2 runs (cell with vacuum): 7.5 min (176 atoms, 35 k-points, bands at 14 k-points) and 12 min (110 atoms, 56 k-points, bands at 16 k-points) on 16 vCPUs.", "r²SCAN single point with band energies, 2 runs (11 atoms, bands at 1 k-point): 28 s (135 k-points) and 30 s (144 k-points) on 4 vCPUs (Intel Xeon).", "HSE06 single point with band energies (11 atoms, 135 k-points, bands at 3 k-points): 21 s on 16 vCPUs (Intel Xeon).", "HSE06 single point (66 atoms, 9 k-points, cell with vacuum): 4.2 min on 16 vCPUs (Intel Xeon).", "Together these used 45 vCPU-hours and 13 s of an H100.", "These runs were for 4 cuts of its faces together."]}}